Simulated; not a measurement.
{"material": "amorphous Hf₄₂Al₂₂La₁₉Zr₁₇ oxide", "nominal_atomic_percent": {"Al": 7.87, "Hf": 15.03, "La": 6.8, "O": 64.22, "Zr": 6.08}, "how_its_cells_were_made": "The learned potential PET-MAD-S 1.6 cooled 6 melts of about 100 atoms (starting temperature 4100 to 4500 K) at 90 to 99 K/ps, with its pressure corrected to DFT's, to 45% of their starting temperature, and then to 300 K in a few ps. VASP, in r²SCAN+rVV10 without spin, then relaxed each glass's atoms and volume at 0 K. Springs kept the hot anions from pairing. So fast a quench leaves more disorder than a real glass has, and the composition may really crystallise or unmix.", "cell": "Number 3 of 6. One cell's values scatter about the glass's.", "atoms_in_the_cell": {"Al": 9, "Hf": 15, "La": 7, "O": 66, "Zr": 6}, "structure": {"method": "A learned potential's quench, last relaxed in r²SCAN+rVV10 by our DFT code.", "cubic_cell_side_angstrom": 10.946, "positions_angstrom": {"Al": [[8.01, 10.57, 7.34], [0.09, 10.1, 8.96], [2.58, 8.38, 1.66], [3.02, 3.62, 3.45], [4.94, 3.82, 5.96], [10.76, 1.12, 6.71], [0.72, 1.85, 3.78], [7.39, 5.58, 8.57], [9.51, 1.26, 9.67]], "Hf": [[9.06, 5.47, 0.61], [6.35, 2.19, 9.32], [3.2, 2.54, 8.38], [8.41, 8.51, 9.54], [10.31, 10.39, 1.31], [0.72, 9.16, 4.0], [1.42, 2.09, 0.79], [0.24, 3.62, 8.92], [3.58, 10.56, 10.12], [6.26, 7.54, 2.6], [9.0, 2.56, 1.51], [3.01, 7.08, 4.61], [1.38, 3.86, 5.96], [9.41, 7.18, 3.42], [6.26, 2.66, 3.33]], "La": [[8.72, 3.88, 5.72], [6.33, 7.5, 6.21], [4.13, 4.78, 0.63], [10.67, 7.03, 6.68], [3.97, 0.12, 3.06], [1.11, 7.23, 10.22], [8.22, 10.37, 4.2]], "O": [[5.44, 1.31, 4.6], [2.43, 1.88, 3.07], [2.92, 8.8, 3.33], [7.61, 7.94, 4.14], [7.88, 8.78, 7.66], [9.67, 5.64, 4.61], [5.38, 6.72, 0.94], [8.28, 2.65, 3.44], [3.65, 10.47, 5.78], [10.89, 0.26, 10.45], [4.64, 3.57, 2.62], [2.33, 4.39, 8.0], [2.93, 5.45, 3.36], [4.21, 9.01, 8.75], [2.09, 3.89, 1.37], [8.1, 5.9, 6.99], [1.99, 5.84, 5.94], [9.15, 10.64, 8.8], [10.81, 2.34, 5.33], [1.47, 2.22, 7.21], [9.99, 8.49, 5.1], [5.98, 6.66, 8.66], [1.64, 8.54, 5.65], [0.83, 7.06, 3.65], [6.78, 0.82, 7.92], [10.21, 4.19, 1.82], [6.0, 1.14, 2.03], [3.89, 7.77, 6.43], [5.02, 7.11, 4.05], [3.48, 6.32, 9.76], [8.87, 9.5, 0.31], [4.85, 5.39, 6.63], [6.24, 9.5, 2.3], [10.74, 5.25, 10.0], [3.37, 3.43, 5.23], [3.77, 9.0, 0.52], [0.72, 0.13, 4.22], [2.26, 6.7, 1.25], [10.0, 2.09, 8.15], [9.12, 0.39, 6.16], [10.39, 8.4, 9.05], [7.93, 1.48, 10.54], [5.45, 0.48, 10.41], [10.43, 6.7, 1.5], [1.13, 3.77, 3.87], [7.71, 3.96, 0.92], [4.58, 3.09, 9.83], [10.9, 1.51, 2.11], [8.3, 6.47, 9.88], [6.42, 3.79, 5.04], [10.26, 2.66, 10.65], [4.96, 2.57, 7.23], [6.63, 10.14, 5.97], [1.76, 7.49, 8.0], [8.6, 0.48, 1.92], [10.75, 4.55, 7.1], [9.82, 9.18, 2.84], [1.81, 9.72, 9.41], [1.09, 9.32, 1.58], [7.29, 3.85, 8.8], [3.58, 0.55, 8.24], [1.79, 2.62, 9.85], [6.6, 9.02, 10.41], [2.81, 0.71, 0.69], [7.96, 6.52, 2.04], [0.64, 10.57, 7.33]], "Zr": [[5.18, 0.53, 6.46], [5.06, 7.74, 10.1], [2.59, 9.42, 7.28], [6.94, 10.72, 0.73], [3.34, 6.19, 7.7], [0.96, 5.42, 2.43]]}}, "density": {"method": "The volume that VASP's r²SCAN+rVV10 gave after the learned potential's quench.", "known_error": "It was 4% from the measured density (root mean square) in 45 oxide glasses and dense films.", "g_per_cm3": 6.96}, "thermal_conductivity": {"method": "Calculated by the harmonic theory of Allen and Feldman, in r²SCAN+rVV10 without spin, by our plane-wave PAW DFT code. That relaxed the cell's atoms again at its volume, to 0.003 eV/Å, and found its force constants by perturbation theory, at 500 eV and Γ. They were interpolated to 4×4×4 wavevectors, with the long-ranged forces of the Born charges. A mode's diffusivity sums its couplings to the others by the heat flux, and we gave that sum's delta function a Gaussian's standard deviation of 1.1 meV, which is four spacings of the lower half of the modes. The modes have Bose–Einstein statistics, and the structure is frozen at every temperature. Anharmonicity, the long free paths of sound waves, any electrons' heat and a film's interfaces are left out.", "known_error": "It usually reads low, and it failed its check on films. For about 55 bulk oxide glasses at room temperature, it gave a median 0.8 of the measured value, and 0.65 to 1.1 for eight in ten. About a quarter of those were measured as diffusivities, which we multiplied by our own heat capacities. For 19 oxide and nitride films the median was 0.8 too, but that range was 0.5 to 1.6, and it predicted the changes between one laboratory's films no better than assuming none. In–Zn and In–Ga–Zn oxides read 0.45 to 0.75, and no oxide of Hf or Zr could be checked. Other temperatures are nearly unchecked, and the cold values can be much lower still, as Si₃N₄'s was at 100 K.", "cautions": ["Some of these results are doubtful; see the notes after them."], "at_300_k_w_per_m_k": 0.84, "along_x_y_and_z_at_300_k_w_per_m_k": [0.814, 0.839, 0.868], "by_temperature_w_per_m_k": {"100 K": 0.411, "150 K": 0.571, "200 K": 0.691, "250 K": 0.778, "300 K": 0.84, "400 K": 0.919, "500 K": 0.962, "600 K": 0.989}, "notes_on_the_results": {"cautions": ["In this cell, some interpolated modes away from Γ are imaginary, and are left out."]}}, "dielectric_response": {"method": "Perturbation theory in r²SCAN+rVV10 by our DFT code, on a shifted 2×2×2 mesh, with the ions' part from the harmonic modes at Γ. One soft mode can dominate that part in a cell.", "known_error": "These weren't themselves checked against measurements. In 356 oxide cells both constants were a median 2% above those of a method in VASP, whose static constant erred by about 25% against measured oxides. That one was 1.6 to 1.8 times too high for five of nine films with much La or Zr, and only 0.4 to 0.6 of the four highest measured constants, those of Nb₂O₅, SrTa₂O₆, LaLuO₃ and a bismuth borate.", "electronic_dielectric_constant": 4.08, "static_dielectric_constant": 31.1, "mean_born_charges_e": {"Al": 2.98, "Hf": 4.83, "La": 4.24, "O": -2.41, "Zr": 5.0}}, "run_times": ["r²SCAN+rVV10 relaxation, perturbation theory with a field and Allen–Feldman sums in our DFT code (103 atoms): 680 s on 16 vCPUs (AMD EPYC)."]}